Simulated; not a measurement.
{"formula": "ZrFe3", "space_group": "R-3m", "property": "magnetocrystalline anisotropy and orbital moments", "method": {"name": "r²SCAN with spin–orbit coupling, in the projected form, by second variation, summed by tetrahedra, without the spins' canting", "program": "dft", "known_error": "On 20 ferromagnetic metals in our tests, given their measured structures and orders, it had the measured easy direction for 16 and the anisotropy constant within a factor of two for 10, but another order can reverse its sign. r²SCAN has no unique form for spins that can tilt. On 60 random magnets with small cells, in the DFT code but with smearing, older PAW data and coarser k-meshes, the spin–orbit part in its multicollinear form, which we trust less, differed from the projected form's by a median of 21%, and had the other sign for 6."}, "notes": ["The anisotropy is for 0 K, and includes the dipolar energy. We haven't tested the orbital moments against measurements.", "An element's sites are numbered as they come in the structure.", "The remaining notes are on the crystal's structure and ground state.", "r²SCAN puts the magnetic metals Cr, Fe and Co too low in energy beside many of their compounds, so one that has been made can seem unstable, most of all where that element is among its competing phases.", "r²SCAN can give a metal moments that are too large, or that the real one lacks, and can choose the wrong order."], "values": {"anisotropy_constant_MJ_per_m3": -0.64, "anisotropy_energy_meV_per_magnetic_atom": -0.076, "easy_plane_at_right_angles_to": "c", "direction_is_clear_of_the_k_point_error": true, "field_that_turns_it_out_of_the_plane_T": 1.3, "spin_magnetisation_T": 1.22, "orbital_moments_μB": {"spins along c": {"Zr1": -0.022, "Zr2": -0.02, "Fe1": 0.04, "Fe2": 0.043, "Fe3": 0.042}, "spins along a": {"Zr1": -0.017, "Zr2": -0.02, "Fe1": 0.044, "Fe2": 0.043, "Fe3": 0.042}}}, "structure": {"cell": {"a": 4.97, "c": 24.014}, "sites": [["Zr", "3a", 0, 0, 0], ["Zr", "6c", 0, 0, 0.1418], ["Fe", "3b", 0, 0, 0.5], ["Fe", "6c", 0, 0, 0.3329], ["Fe", "18h", 0.166, 0.834, 0.2502]], "relaxed_in": "r²SCAN", "starting_structure": "a calculated one from the Alexandria database"}, "ground_state": {"method": "r²SCAN", "program": "dft", "energy_above_hull_meV_per_atom": 21, "magnetic_order": "ferrimagnetic"}, "notes_on_the_results": {"notes": ["Spin–orbit coupling is added to the collinear state by second variation. In r²SCAN the spin moments within atomic spheres are Zr1 −0.64, Zr2 −0.70, Fe1 2.40, Fe2 2.64, Fe3 2.53 μB. The magnetic atoms are taken to be those of Fe1, Fe2 and Fe3.", "The spins lie in the plane at right angles to c. Along c they cost 0.076 meV per magnetic atom more, so K = −0.64 MJ/m³, to within about 0.01 from the k-points and how they are summed.", "In meV per magnetic atom, the energy along a less that along c is made of −0.094 from spin–orbit coupling in second variation with smearing, +0.000 from removing the smearing and +0.017 from the dipolar fields between the atoms (without a sample's shape). Half the change in each element's spin–orbit energy is Zr −0.005, Fe −0.087. That splits what two elements cause together equally between them, and would add up to the first part if second order were exact.", "Orbital moments are means over a site's atoms, projected on orthogonalised (Löwdin) atomic orbitals, in second variation, and positive where parallel to the atom's spin.", "As a magnet it has no easy axis, and so no magnetic hardness.", "The dipolar part is summed over the spin density of the run without spin–orbit coupling. It leaves out each atom's field on itself, taking an atom to be all the points that lie nearest to it. With touching spheres as the atoms, it would be +0.019 meV per magnetic atom, in place of +0.017.", "In its projected form, r²SCAN sees the spin density only along the direction that is being tested, so a tilt of the spins away from that direction has no exchange field. Symmetry lets the spins cant when they lie along some of these directions. The projected form leaves out the energy of that canting, which can exceed the whole anisotropy, and reverse its sign.", "The finest k-mesh has 2,048 points. The directions' energies are summed on it by tetrahedra, which have no smearing but converge more slowly with the k-mesh. The density, the spin and orbital moments and the elements' shares have a Gaussian smearing of 0.1 eV. The PAW data and the cutoff, of 561 eV, are the defaults of the DFT code."]}, "run_times": {"this_property": ["r²SCAN single point (12 atoms, 256 k-points, spin-polarised): 34 s on 4 vCPUs (Intel Xeon).", "NumPy and SciPy, dipolar sum over the spin density: 9 s on 4 vCPUs (Intel Xeon).", "r²SCAN single point with force-theorem magnetic anisotropy, continued from the converged state (12 atoms, 256 k-points, 2,048-point k-mesh for the non-self-consistent bands, spin-polarised): 6.7 min on 4 vCPUs (Intel Xeon).", "Together these used 30 vCPU-minutes."]}}